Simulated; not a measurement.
{"formula": "SrPd4Au2", "space_group": "I4/mmm", "property": "Mössbauer parameters", "of": {"nucleus": "197Au"}, "method": {"name": "r²SCAN", "program": "dft", "known_error": "Those of linear gold(I) were 11 to 38% too small, and those of square-planar gold(III) up to 1.9 mm/s off, most of all where the measured one is near zero."}, "notes": ["Spin–orbit coupling is left out, which can move the gradients at and beside Au. In our tests it moved some heavy elements' by next to nothing, and Bi's in Bi₂Se₃ by over half."], "structure": {"cell": {"a": 6.884, "c": 5.414}, "sites": [["Sr", "2a", 0, 0, 0], ["Pd", "8h", 0.3018, 0.3018, 0], ["Au", "4d", 0, 0.5, 0.25]], "relaxed_in": "r²SCAN", "starting_structure": "a calculated one from the Alexandria database"}, "values": {"sites": {"Au": {"isomer_shift_mm_per_s": null, "quadrupole_splitting_mm_per_s": -0.8, "Vzz_1e21_V_per_m2": -7.55, "asymmetry": 0, "Vzz_axis": "along c (towards a neighbouring Au)"}}}, "ground_state": {"method": "r²SCAN", "program": "dft", "energy_above_hull_meV_per_atom": 77, "magnetic_order": "none"}, "notes_on_the_results": {"notes": ["The parameters are for atoms at rest. Velocities are for the γ ray of 77.3 keV. The splitting has the sign of eQVzz, for the ground level's tabulated quadrupole moment Q of +547 mb (Stone, IAEA, INDC(NDS)-0833, 2021).", "At Au the isomer shift comes out as +1.62 mm/s.", "By Löwdin's projections in the DFT code, Au's d orbitals hold 9.69 electrons, and dxy + dx²−y² − (dxz + dyz)/2 − dz² is +0.03, with z along the axis of Vzz. These counts move charge from anions to cations, so they compare only between sites with like neighbours, and to about 0.03 electron. A positive imbalance makes Vzz more positive, but uneven p orbitals, which aren't counted, often outweigh it.", "The isomer shift is against a source in Pt, from the density at the nucleus by a straight line that is fitted to the measured shifts of 12 sites. It misses those by nearly a fifth of their range, so the shift isn't given as a value."]}, "run_times": {"this_property": ["r²SCAN single point with electric field gradients (7 atoms, 15×15×15 k-mesh): 58 s on 4 vCPUs (Intel Xeon).", "r²SCAN single point with electric field gradients on a coarser k-mesh as a check (7 atoms, 1,536 k-points): 49 s on 4 vCPUs (Intel Xeon).", "r²SCAN single point (7 atoms, 9×9×9 k-mesh): 27 s on 4 vCPUs (Intel Xeon).", "Together these used 8.9 vCPU-minutes."]}}